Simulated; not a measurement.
{"formula": "(NH4)2SnCl6", "space_group": "Fm-3m", "property": "band gap", "method": {"name": "HSE06, without phonons or spin–orbit coupling, but for the values that name the coupling", "program": "dft", "known_error": ""}, "notes": ["The change that spin–orbit coupling makes to the gap is from HSE06 made self-consistent with it."], "structure": {"cell": {"a": 10.051}, "sites": [["N", "8c", 0.25, 0.25, 0.25], ["H", "32f", 0.1912, 0.1912, 0.1912], ["Sn", "4a", 0, 0, 0], ["Cl", "24e", 0.2428, 0, 0]], "relaxed_in": "r²SCAN+rVV10", "starting_structure": "a calculated one from the Materials Project"}, "values": {"band_gap_eV": 3.87, "gap_type": "direct", "valence_top_at": "Γ", "conduction_bottom_at": "Γ", "least_direct_gap_eV": 3.87, "band_gap_with_spin_orbit_eV": 3.85, "least_direct_gap_with_spin_orbit_eV": 3.85}, "ground_state": {"method": "r²SCAN+rVV10", "program": "dft", "energy_above_hull_meV_per_atom": 15, "band_gap_eV": 3.0, "band_gap_with_spin_orbit_eV": 2.98, "magnetic_order": "none"}, "notes_on_the_results": {"notes": ["The remaining notes are on the crystal's structure and ground state.", "The crystal lies 15 meV per atom above another structure of this formula, a measured one (COD 9013381) in space group Fm-3m too but with its atoms arranged differently."]}, "run_times": {"this_property": ["HSE06 single point with band energies (17 atoms, 3×3×3 k-mesh, bands at 3 k-points): 14 s on 16 vCPUs (Intel Xeon).", "HSE06 single point (17 atoms, 16 k-points): 6 s on 16 vCPUs (Intel Xeon).", "HSE06+SOC single point (17 atoms, 16 k-points): 36 s on 16 vCPUs (Intel Xeon).", "Together these used 15 vCPU-minutes."]}}